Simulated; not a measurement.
{"formula": "BaTiO3", "space_group": "Amm2", "property": "point defect", "of": {"defect": "interstitial O"}, "method": {"name": "HSE06 supercell at one k-point, with the atoms relaxed from where r²SCAN left them after a search in PBEsol, and corrected for its size, with r²SCAN's changes of energy in a larger supercell of 130 atoms", "program": "VASP 6.6.1, with our DFT code for the band gap and the permittivities, and pydefect 0.10.1 for the correction", "known_error": "This sort of defect wasn't checked systematically, but donors' levels deeper than 0.1 eV were 0.3 eV from measured ones on average, and anion vacancies' 0.5 eV; those tests had no larger supercell and no relaxation in the hybrid."}, "notes": ["Charges from +2 to −2 were calculated, in a supercell of 60 atoms whose images lie 9.8 Å apart. There, at one mean-value k-point, away from Γ, VASP relaxed 29 defect structures with PBEsol, and then, with r²SCAN, the best at each charge that the defect held. A relaxation stops, often at its first step in the second functional, once it is predicted to gain under 4 meV more in the first or 8 meV in the second, and that gain is counted. One that runs out of steps may have up to 50 meV left. The size correction (after Kumagai and Oba) uses a static permittivity taken as 22 to over 200 by axis. In our DFT code's perturbation theory with r²SCAN a polar vibration is imaginary, at 74i cm⁻¹, so the crystal has no static permittivity of its own, and that vibration is taken as real and very soft.", "Each charge's spin was chosen in PBEsol, at a k-point that splits degenerate levels, so a higher one may be the true one. Only its likeliest places were calculated, so a lower one may have been missed. Only the nearest neighbours are listed, so longer bonds may be left out.", "In such a compound of Ti, HSE06's gap may be too wide as well as too narrow, and the levels' depths err with it.", "The remaining notes are on the crystal's structure and ground state.", "The gap in r²SCAN is typically 20 to 30% too narrow, by our tests."], "caution": "Some of these results are doubtful; see the notes after them.", "values": {"host_band_gap_eV": 3.92, "stable_charges": [1, 0, -2], "further_charges_may_be_stable": true, "transition_levels": [{"charges": "+1/0", "above_valence_band_eV": 0.68, "below_conduction_band_eV": 3.23}, {"charges": "0/-2", "above_valence_band_eV": 2.83, "below_conduction_band_eV": 1.09}]}, "structure": {"cell": {"a": 3.963, "b": 5.716, "c": 5.749}, "sites": [["Ba", "2a", 0, 0, 0], ["Ti", "2b", 0.5, 0, 0.4844], ["O", "2a", 0, 0, 0.5181], ["O", "4e", 0.5, 0.243, 0.2713]], "relaxed_in": "r²SCAN", "starting_structure": "a measured one from the Crystallography Open Database"}, "ground_state": {"method": "r²SCAN", "program": "our DFT code", "energy_above_hull_meV_per_atom": 0, "magnetic_order": "none"}, "notes_on_the_results": {"notes": ["By its imaginary polar vibration the perfect crystal would distort at 0 K, and these numbers are for the undistorted form.", "VASP then relaxed the perfect cell and six of the defect's structures in HSE06, on the same lattice. The perfect cell's atoms moved by up to 0.03 Å, which gained 0.11 eV, and the defect's structures were given the same moves beforehand. The valence-band top is the perfect cell's highest level, moved by r²SCAN's step from its k-point to the true top. The gap of 3.92 eV is HSE06's by our DFT code on r²SCAN's structure, plus the 0.17 eV by which relaxing widened it at the cell's k-point.", "With r²SCAN, VASP also relaxed the states that are stable or nearly so in a larger supercell, of 130 atoms whose images lie 12.6 Å apart, and corrected them likewise. That changed their energies by +0.17 eV at +1, −0.05 eV at 0, +0.01 eV at −1 and +0.04 eV at −2. HSE06 wasn't run in that cell, and its energies at those charges are given the same changes. A still larger cell might move a level by up to as much again, either way.", "Not every state passed its checks in the larger supercell: at a charge of +2, a filled level lies too near an empty one there to be sure that it holds its electrons. So that cell gives no settled energy at a charge of +2. Any figure for that charge is only rough, and takes its change from the nearest states that passed, as +0.17 eV at +2.", "As the Fermi level rises through the gap, the defect's charge goes from +1 to 0, then −2. (+1/0) lies 0.68 eV above the valence-band top and 3.23 eV below the conduction-band bottom. (0/−2) lies 2.83 eV above the valence-band top and 1.09 eV below the conduction-band bottom. It takes more than one electron at once (negative U), and there the charge −1 lies 0.88 eV higher.", "At a charge of −2, it has 2 Ti at 1.93 Å, 1 O at 2.13 Å and 2 Ba at 2.46 Å, and one O atom has moved 1.1 Å away from it. At a charge of 0, it has 1 O at 1.41 Å, and one O atom has moved 0.7 Å away from it. At a charge of +1, with one unpaired electron and 73% of the atoms' spin on two O, it has 1 O at 1.30 Å.", "The defect's own relaxation in HSE06 gained 0.17 eV at +2, 0.14 eV at +1, 0.07 eV at 0, 0.05 eV at −1 and 0.07 eV at −2.", "No figures are given for its capture of an electron at a charge of +1, since the larger supercell changed the energies of the two charges very unequally, but the atoms' relaxation between them was calculated only in the smaller one."]}, "run_times": {"this_property": ["Our DFT code, r²SCAN single point, 2 runs (5 atoms): 5 s (128 k-points) and 9 s (600 k-points) on 4 vCPUs (AMD EPYC).", "Our DFT code, HSE06 single point with band energies (5 atoms, 128 k-points, bands at 1 k-point): 14 s on 16 vCPUs (AMD EPYC).", "Our DFT code, r²SCAN single point with band energies (5 atoms, 250 k-points, bands at 4 k-points): 5 s on 4 vCPUs (AMD EPYC).", "Our DFT code, r²SCAN DFPT Γ-point phonons, permittivity and Born charges with their ground state (5 atoms, 128 k-points, further k-points of its own for the field's response): 18 s on 4 vCPUs (AMD EPYC).", "pydefect, finite-size charge corrections, 42 runs: 2 to 6 s each on 4 vCPUs (AMD EPYC), summing to 2.1 min.", "Its runs, timed or not, include those on the perfect crystal, and the semilocal search for the defect's structures."]}}